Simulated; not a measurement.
{"formula": "Hf0.75Mg0.25B2", "space_group": "P6/mmm", "property": "random alloy", "of": {"alloy": "Hf1-xMgxB2", "x": 0.25}, "method": {"name": "r²SCAN on a special quasirandom cell of 60 atoms, at 0 K and without the entropy of mixing", "program": "The DFT code, and icet 4.0 for the arrangement", "known_error": "We have no test on such alloys, and in our tests on eight alloys of two metals, the mixing energy missed the measured or fitted one by 17 meV per atom on average, and by 48 in Cu–Au."}, "notes": ["Neither end member was found to have moments, and the cell was calculated without spin.", "The distances are means over each shared site's 12 nearest atoms.", "The formation energy is relative to hcp Hf, hcp Mg and α-rhombohedral B."], "structure": {"cell": {"a": 3.122, "c": 3.493}, "sites": [[{"Hf": 0.75, "Mg": 0.25}, "1a", 0, 0, 0], ["B", "2d", "1/3", "2/3", 0.5]], "relaxed_in": "r²SCAN", "starting_structure": "one between the relaxed HfB2 and MgB2, both begun in the structure of HfB2, which is a measured one from the Crystallography Open Database"}, "values": {"mixing_energy_meV_per_atom": 31.2, "interaction_parameter_eV_per_shared_site": 0.5, "formation_energy_eV_per_atom": -0.817, "density_g_per_cm3": 9.1, "volume_Å3_per_atom": 9.83, "volume_above_vegards_law_percent": 0.3, "mean_nearest_neighbour_distances_Å": {"Hf–B": 2.51, "Mg–B": 2.51}}, "ground_state": {"method": "r²SCAN", "program": "dft", "energy_above_hull_meV_per_atom": 31}, "notes_on_the_results": {"notes": ["The mixing energy takes the end members on the cell's own k-points, and would be 31.1 meV per atom with them on their usual meshes. In our tests on small cells of metals, the k-points left errors of up to 4 meV per atom in the mixing energy.", "The structure is the supercell's average, in HfB2's symmetry, and the atoms lie up to 0.04 Å from its sites. A learned potential took the relaxation's first steps, and DFT finished it."]}, "run_times": {"this_property": ["r²SCAN single point, 10 runs (3 atoms): from 4 s (448 k-points, spin-polarised) to 43 s (3,600 k-points) on 4 vCPUs (AMD EPYC), summing to 2.0 min.", "r²SCAN single point (60 atoms, 180 k-points): 3.7 min on 16 vCPUs (AMD EPYC).", "r²SCAN relaxation, 5 runs (3 atoms): from 5 s (1,584 k-points, 5 steps) to 15 s (8,379 k-points, 5 steps) on 4 vCPUs, summing to 39 s.", "r²SCAN relaxation, 2 runs: 7 s (3 atoms, 9,196 k-points, 7 steps) and 3.9 min (60 atoms, 80 k-points, 6 steps) on 16 vCPUs (AMD EPYC).", "r²SCAN single point with band energies, 2 runs (3 atoms, bands at 500 k-points): 7 s (1,617 k-points) and 7 s (1,859 k-points) on 4 vCPUs (AMD EPYC).", "r²SCAN single point with density of states (3 atoms, 5,508 k-points): 9 s on 4 vCPUs (AMD EPYC).", "r²SCAN+SOC single point with density of states (3 atoms, 5,508 k-points): 8 s on 16 vCPUs (AMD EPYC).", "The learned potential PET-MAD, first guess at the structure, which DFT may not use (3 atoms): 12 s on 4 vCPUs (AMD EPYC).", "The learned potential PET-MAD, relaxations of the shaken end members, with the choice of their supercell (60 atoms): 32 s on 4 vCPUs (Intel Xeon).", "icet and the learned potential PET-MAD, search for a special quasirandom structure, and its relaxation to start DFT from (60 atoms): 24 s on 4 vCPUs (Intel Xeon).", "Together these used 2.4 vCPU-hours.", "Of these, the runs added for a random alloy's supercell (methods run: r²SCAN, a learned potential) used 2.3 vCPU-hours.", "A calculation may also rest on runs that weren't added for it.", "Its runs, timed or not, include those on its pure end members."]}}